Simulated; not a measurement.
{"formula": "Co2PdTe3", "space_group": "P2_1/m", "property": "magnetic ground state among collinear orders", "method": {"name": "r²SCAN+rVV10", "program": "dft", "known_error": "On metals of V to Ni other than oxides and halides in our tests, it told rightly whether a magnet has a net moment or is an antiferromagnet in 82 of 96, made strong magnets' net moments 14% too large on average, and gave moments to 13 of 22 that have no magnetic order. Its competing phases and elements may have used any of our builds. Put on one zero, their energies agreed within 0.13 meV per atom in nine of ten, but about one magnetic run in fifty ended in another state."}, "notes": ["The moments are spins alone, and a site's is that within a sphere whose radius is about 0.4 of its atom's shortest bond.", "A label such as Co1 counts that element's sites, in the structure's order.", "The values with spin–orbit coupling rest on a further run, with no atom moved and the spins started along c. All the others leave it out.", "The polarisation is averaged over about 0.1 eV.", "Moments that are too large can reverse the polarisation's sign, as they do in iron.", "In our tests, without rVV10, r²SCAN made most magnetic metals' net moments too large, a few by over half. A weak moment can be several times too large, and even a large one may not be real.", "r²SCAN puts the magnetic metals Cr, Fe and Co too low in energy beside many of their compounds, so this crystal's energy above the hull may be too high."], "caution": "Some of these results are doubtful; see the notes after them.", "structure": {"cell": {"a": 7.46, "b": 3.753, "c": 9.92, "beta": 104.09}, "sites": [["Co", "2e", 0.0387, 0.25, 0.4291], ["Co", "2e", 0.5903, 0.25, 0.0888], ["Pd", "2e", 0.2287, 0.25, 0.6988], ["Te", "2e", 0.5914, 0.25, 0.836], ["Te", "2e", 0.7199, 0.25, 0.4976], ["Te", "2e", 0.9399, 0.25, 0.1684]], "relaxed_in": "r²SCAN+rVV10", "starting_structure": "a calculated one from the Alexandria database"}, "values": {"magnetic_order": "ferrimagnetic", "kind_of_order_is_decided_in_this_method": true, "net_moment_μB_per_formula_unit": 0.09, "magnetisation_T": 0.008, "site_moments_μB": {"Co1": -1.78, "Co2": 1.77, "Te1": 0.05}, "spin_polarisation_at_fermi_level_percent": 14, "with_spin_orbit": {"sizes_of_spin_moments_μB": {"Co": 1.77}, "net_spin_moment_μB_per_formula_unit": 0.08}, "without_it_on_the_same_k_points": {"sizes_of_spin_moments_μB": {"Co": 1.77}, "net_spin_moment_μB_per_formula_unit": 0.08}, "list_of_orders": [{"order": "the ground state's order (spins opposed in none of the Co1–Co1 pairs at 2.50 Å, none of the Co2–Co2 pairs at 2.70 Å and all of the Co1–Co2 pairs at 4.13 Å)", "energy_meV_per_magnetic_atom": -61}, {"order": "spins opposed in none of the Co1–Co1 pairs at 2.50 Å, all of the Co2–Co2 pairs at 2.70 Å and half of the Co1–Co2 pairs at 4.13 Å", "energy_meV_per_magnetic_atom": -14.6}, {"order": "spins opposed in all of the Co1–Co1 pairs at 2.50 Å, all of the Co2–Co2 pairs at 2.70 Å and all of the Co1–Co2 pairs at 4.13 Å", "energy_meV_per_magnetic_atom": -5.6}, {"order": "parallel spins", "energy_meV_per_magnetic_atom": 0}]}, "ground_state": {"method": "r²SCAN+rVV10", "program": "dft", "energy_above_hull_meV_per_atom": 133}, "notes_on_the_results": {"notes": ["By their coarse meshes of k-points, the list's energies can be several meV off.", "Spins are parallel out to 3.75 Å, and opposed in all of the Co1–Co2 pairs at 4.13 Å and in all at 5.25 Å.", "This is the lowest state found from 39 collinear starts. The list's distances and energies, per Co, are from rougher runs with fewer k-points, on one structure close to the final one. With the two compared states relaxed and with the full k-points, this state lies 28 meV per Co below parallel spins. The list leaves out further states, from +4.2 up."]}}